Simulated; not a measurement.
{"series": "the reactions of one O vacancy (at O207, a vacancy of O) in a stack of amorphous SiO₂ on amorphous InGaZnO₄, by the reagent", "what_changes": "the reagent", "about": "These values are gathered from the members' own records, and the series may have further members that aren't given here. A pair of members is compared in the methods that have both. The methods disagree on it if two put it in opposite orders, each by more than any stated margin, and it's otherwise too close to tell if one is within that margin. Signs are counted likewise. A percentage is null where the mean size is within the margin. Agreement between methods doesn't show that they're right.", "quantities": [{"quantity": "the barrier from the start, in eV", "methods_and_checks": [{"for": ["H that leaves", "a proton that strips its H"], "about": "Plane-wave PAW DFT, with waves that fade out about a cutoff of 510 eV and end at 561, the one k-point (¼, ¼, ¼) and 0.01 eV of Gaussian smearing. A learned potential proposed each route, and r²SCAN and HSE06 each relaxed its ends and its elastic band, unless a member's note says otherwise. The other hybrids are single points on HSE06's path, and the other functionals on r²SCAN's. Each member has its own lowest route, so the partner atoms can differ, as well as what the series changes. A route has a start and an end. Each is this route's own local minimum, with the reactants or the products side by side, and their lowest form can lie well under it. Against 10 measured activation energies of H₂'s reaction with dangling bonds and of the H's loss, with zero-point terms, HSE06 was 0.35 eV off on average (16% of their size). That missed our marks, but beat predicting no change between like cases. The others' mean misses were: HISS 0.36 eV (17%), r²SCAN 0.39 eV (18%). At the Si and Ge of a channel, its barriers counted from H₂ in the gas were on average 0.33 eV too low (21%), and its energies to free an H atom 0.48 eV too high (18%). Some of the measured barriers count from H₂ dissolved in the oxide, which could move that first error by 0.1 eV (6%) either way. Those are all in Si, SiGe, SiC or SiO₂, and no other material's, passivant's or step's energy was checked."}, {"for": ["H₂"], "about": "Plane-wave PAW DFT, with waves that fade out about a cutoff of 510 eV and end at 561, the one k-point (¼, ¼, ¼) and 0.01 eV of Gaussian smearing. A learned potential proposed each route, and r²SCAN and HSE06 each relaxed its ends and its elastic band, unless a member's note says otherwise. The other hybrids are single points on HSE06's path, and the other functionals on r²SCAN's. Each member has its own lowest route, so the partner atoms can differ, as well as what the series changes. A route has a start and an end. Each is this route's own local minimum, with the reactants or the products side by side, and their lowest form can lie well under it. A site alone was relaxed once from the clean stack's structure, with no search for lower forms. Against 10 measured activation energies of H₂'s reaction with dangling bonds and of the H's loss, with zero-point terms, HSE06 was 0.35 eV off on average (16% of their size). That missed our marks, but beat predicting no change between like cases. The others' mean misses were: HISS 0.36 eV (17%), r²SCAN 0.39 eV (18%). At the Si and Ge of a channel, its barriers counted from H₂ in the gas were on average 0.33 eV too low (21%), and its energies to free an H atom 0.48 eV too high (18%). Some of the measured barriers count from H₂ dissolved in the oxide, which could move that first error by 0.1 eV (6%) either way. Those are all in Si, SiGe, SiC or SiO₂, and no other material's, passivant's or step's energy was checked."}], "members": [{"member": "H that leaves", "note": "The step is H in the O vacancy → the vacancy + H on a nearby anion, in a cell of charge +1. In r²SCAN an atom over 5 Å away moves by over 0.4 Å between the ends, so the energies may include a change in the stack itself. The two paths differ in whether Ga4–O79 and Ga18–O188 change, so some of the functionals' spread may come from that.", "HSE06": 1.82, "HISS": 2.06, "r²SCAN": 1.87}, {"member": "H₂", "note": "The step is the O vacancy + H₂ → 2 H on its cations. In HSE06 and r²SCAN an atom over 5 Å away moves by over 0.4 Å between the ends, so the energies may include a change in the stack itself. The two paths differ in whether Zn60–O62 changes, so some of the functionals' spread may come from that.", "HSE06": 1.23, "HISS": 1.32, "r²SCAN": 1.29, "r²SCAN+rVV10": 1.34, "RPBE": 1.19}, {"member": "a proton that strips its H", "note": "The step is H in the O vacancy + H on a nearby anion → the vacancy + H₂, in a cell of charge +2. In HSE06 and r²SCAN the end's H₂ is stretched, so it is bound to the site and not free. In HSE06 the end lies under 0.03 eV below the top, and so is hardly a minimum. In r²SCAN the program warned that the band's barrier is doubtful. In r²SCAN no point of the path is higher than its end, which stands for the top. The two paths differ in whether In26–O196 and Zn53–O196 change, so some of the functionals' spread may come from that.", "HSE06": 1.95, "HISS": 2.05, "r²SCAN": 1.88}], "agreement": {"margin": 0.05, "all methods": {"on_each_member's_sign": {"agree": 3, "disagree": 0}, "on_each_pair's_order": {"agree": 2, "disagree": 0, "too_close_to_tell": 1}}, "HISS against HSE06": {"on_each_member's_sign": {"agree": 3, "disagree": 0}, "on_each_pair's_order": {"agree": 2, "disagree": 0, "too_close_to_tell": 1}, "mean_difference": 0.143, "mean_absolute_difference_as_percent_of_the_mean_size": 8.6, "mean_absolute_difference_in_changes_between_members_as_percent_of_their_mean_size": 20.8}, "r²SCAN against HSE06": {"on_each_member's_sign": {"agree": 3, "disagree": 0}, "on_each_pair's_order": {"agree": 2, "disagree": 0, "too_close_to_tell": 1}, "mean_difference": 0.0133, "mean_absolute_difference_as_percent_of_the_mean_size": 3.6, "mean_absolute_difference_in_changes_between_members_as_percent_of_their_mean_size": 18.1}}}, {"quantity": "the reverse barrier, in eV", "methods_and_checks": [{"for": ["H that leaves", "a proton that strips its H"], "about": "Plane-wave PAW DFT, with waves that fade out about a cutoff of 510 eV and end at 561, the one k-point (¼, ¼, ¼) and 0.01 eV of Gaussian smearing. A learned potential proposed each route, and r²SCAN and HSE06 each relaxed its ends and its elastic band, unless a member's note says otherwise. The other hybrids are single points on HSE06's path, and the other functionals on r²SCAN's. Each member has its own lowest route, so the partner atoms can differ, as well as what the series changes. A route has a start and an end. Each is this route's own local minimum, with the reactants or the products side by side, and their lowest form can lie well under it. Against 10 measured activation energies of H₂'s reaction with dangling bonds and of the H's loss, with zero-point terms, HSE06 was 0.35 eV off on average (16% of their size). That missed our marks, but beat predicting no change between like cases. The others' mean misses were: HISS 0.36 eV (17%), r²SCAN 0.39 eV (18%). At the Si and Ge of a channel, its barriers counted from H₂ in the gas were on average 0.33 eV too low (21%), and its energies to free an H atom 0.48 eV too high (18%). Some of the measured barriers count from H₂ dissolved in the oxide, which could move that first error by 0.1 eV (6%) either way. Those are all in Si, SiGe, SiC or SiO₂, and no other material's, passivant's or step's energy was checked."}, {"for": ["H₂"], "about": "Plane-wave PAW DFT, with waves that fade out about a cutoff of 510 eV and end at 561, the one k-point (¼, ¼, ¼) and 0.01 eV of Gaussian smearing. A learned potential proposed each route, and r²SCAN and HSE06 each relaxed its ends and its elastic band, unless a member's note says otherwise. The other hybrids are single points on HSE06's path, and the other functionals on r²SCAN's. Each member has its own lowest route, so the partner atoms can differ, as well as what the series changes. A route has a start and an end. Each is this route's own local minimum, with the reactants or the products side by side, and their lowest form can lie well under it. A site alone was relaxed once from the clean stack's structure, with no search for lower forms. Against 10 measured activation energies of H₂'s reaction with dangling bonds and of the H's loss, with zero-point terms, HSE06 was 0.35 eV off on average (16% of their size). That missed our marks, but beat predicting no change between like cases. The others' mean misses were: HISS 0.36 eV (17%), r²SCAN 0.39 eV (18%). At the Si and Ge of a channel, its barriers counted from H₂ in the gas were on average 0.33 eV too low (21%), and its energies to free an H atom 0.48 eV too high (18%). Some of the measured barriers count from H₂ dissolved in the oxide, which could move that first error by 0.1 eV (6%) either way. Those are all in Si, SiGe, SiC or SiO₂, and no other material's, passivant's or step's energy was checked."}], "members": [{"member": "H that leaves", "note": "The step is H in the O vacancy → the vacancy + H on a nearby anion, in a cell of charge +1. In r²SCAN an atom over 5 Å away moves by over 0.4 Å between the ends, so the energies may include a change in the stack itself. The two paths differ in whether Ga4–O79 and Ga18–O188 change, so some of the functionals' spread may come from that.", "HSE06": 1.31, "HISS": 1.38, "r²SCAN": 1.38}, {"member": "H₂", "note": "The step is the O vacancy + H₂ → 2 H on its cations. In HSE06 and r²SCAN an atom over 5 Å away moves by over 0.4 Å between the ends, so the energies may include a change in the stack itself. The two paths differ in whether Zn60–O62 changes, so some of the functionals' spread may come from that.", "HSE06": 2.28, "HISS": 2.59, "r²SCAN": 2.19, "r²SCAN+rVV10": 2.21, "RPBE": 1.71}, {"member": "a proton that strips its H", "note": "The step is H in the O vacancy + H on a nearby anion → the vacancy + H₂, in a cell of charge +2. In HSE06 and r²SCAN the end's H₂ is stretched, so it is bound to the site and not free. In HSE06 the end lies under 0.03 eV below the top, and so is hardly a minimum. In r²SCAN the program warned that the band's barrier is doubtful. In r²SCAN no point of the path is higher than its end, which stands for the top. The two paths differ in whether In26–O196 and Zn53–O196 change, so some of the functionals' spread may come from that.", "HSE06": 0.0, "HISS": 0.02, "r²SCAN": 0.0}], "agreement": {"margin": 0.05, "all methods": {"on_each_member's_sign": {"agree": 2, "disagree": 0, "too_close_to_tell": 1}, "on_each_pair's_order": {"agree": 3, "disagree": 0}}, "HISS against HSE06": {"on_each_member's_sign": {"agree": 2, "disagree": 0, "too_close_to_tell": 1}, "on_each_pair's_order": {"agree": 3, "disagree": 0}, "mean_difference": 0.133, "mean_absolute_difference_as_percent_of_the_mean_size": 11.1, "mean_absolute_difference_in_changes_between_members_as_percent_of_their_mean_size": 12.7}, "r²SCAN against HSE06": {"on_each_member's_sign": {"agree": 2, "disagree": 0, "too_close_to_tell": 1}, "on_each_pair's_order": {"agree": 3, "disagree": 0}, "mean_difference": -0.00667, "mean_absolute_difference_as_percent_of_the_mean_size": 4.5, "mean_absolute_difference_in_changes_between_members_as_percent_of_their_mean_size": 7.0}}}, {"quantity": "the reaction energy, in eV", "methods_and_checks": [{"for": ["H that leaves", "a proton that strips its H"], "about": "Plane-wave PAW DFT, with waves that fade out about a cutoff of 510 eV and end at 561, the one k-point (¼, ¼, ¼) and 0.01 eV of Gaussian smearing. A learned potential proposed each route, and r²SCAN and HSE06 each relaxed its ends and its elastic band, unless a member's note says otherwise. The other hybrids are single points on HSE06's path, and the other functionals on r²SCAN's. Each member has its own lowest route, so the partner atoms can differ, as well as what the series changes. A route has a start and an end. Each is this route's own local minimum, with the reactants or the products side by side, and their lowest form can lie well under it. Against 10 measured activation energies of H₂'s reaction with dangling bonds and of the H's loss, with zero-point terms, HSE06 was 0.35 eV off on average (16% of their size). That missed our marks, but beat predicting no change between like cases. The others' mean misses were: HISS 0.36 eV (17%), r²SCAN 0.39 eV (18%). At the Si and Ge of a channel, its barriers counted from H₂ in the gas were on average 0.33 eV too low (21%), and its energies to free an H atom 0.48 eV too high (18%). Some of the measured barriers count from H₂ dissolved in the oxide, which could move that first error by 0.1 eV (6%) either way. Those are all in Si, SiGe, SiC or SiO₂, and no other material's, passivant's or step's energy was checked."}, {"for": ["H₂"], "about": "Plane-wave PAW DFT, with waves that fade out about a cutoff of 510 eV and end at 561, the one k-point (¼, ¼, ¼) and 0.01 eV of Gaussian smearing. A learned potential proposed each route, and r²SCAN and HSE06 each relaxed its ends and its elastic band, unless a member's note says otherwise. The other hybrids are single points on HSE06's path, and the other functionals on r²SCAN's. Each member has its own lowest route, so the partner atoms can differ, as well as what the series changes. A route has a start and an end. Each is this route's own local minimum, with the reactants or the products side by side, and their lowest form can lie well under it. A site alone was relaxed once from the clean stack's structure, with no search for lower forms. Against 10 measured activation energies of H₂'s reaction with dangling bonds and of the H's loss, with zero-point terms, HSE06 was 0.35 eV off on average (16% of their size). That missed our marks, but beat predicting no change between like cases. The others' mean misses were: HISS 0.36 eV (17%), r²SCAN 0.39 eV (18%). At the Si and Ge of a channel, its barriers counted from H₂ in the gas were on average 0.33 eV too low (21%), and its energies to free an H atom 0.48 eV too high (18%). Some of the measured barriers count from H₂ dissolved in the oxide, which could move that first error by 0.1 eV (6%) either way. Those are all in Si, SiGe, SiC or SiO₂, and no other material's, passivant's or step's energy was checked."}], "members": [{"member": "H that leaves", "note": "The step is H in the O vacancy → the vacancy + H on a nearby anion, in a cell of charge +1. In r²SCAN an atom over 5 Å away moves by over 0.4 Å between the ends, so the energies may include a change in the stack itself. The two paths differ in whether Ga4–O79 and Ga18–O188 change, so some of the functionals' spread may come from that.", "HSE06": 0.51, "HISS": 0.68, "r²SCAN": 0.49}, {"member": "H₂", "note": "The step is the O vacancy + H₂ → 2 H on its cations. In HSE06 and r²SCAN an atom over 5 Å away moves by over 0.4 Å between the ends, so the energies may include a change in the stack itself. The two paths differ in whether Zn60–O62 changes, so some of the functionals' spread may come from that.", "HSE06": -1.05, "HISS": -1.27, "r²SCAN": -0.9, "r²SCAN+rVV10": -0.87, "RPBE": -0.52}, {"member": "a proton that strips its H", "note": "The step is H in the O vacancy + H on a nearby anion → the vacancy + H₂, in a cell of charge +2. In HSE06 and r²SCAN the end's H₂ is stretched, so it is bound to the site and not free. In HSE06 the end lies under 0.03 eV below the top, and so is hardly a minimum. In r²SCAN the program warned that the band's barrier is doubtful. In r²SCAN no point of the path is higher than its end, which stands for the top. The two paths differ in whether In26–O196 and Zn53–O196 change, so some of the functionals' spread may come from that.", "HSE06": 1.95, "HISS": 2.03, "r²SCAN": 1.88}], "agreement": {"margin": 0.05, "all methods": {"on_each_member's_sign": {"agree": 3, "disagree": 0}, "on_each_pair's_order": {"agree": 3, "disagree": 0}}, "HISS against HSE06": {"on_each_member's_sign": {"agree": 3, "disagree": 0}, "on_each_pair's_order": {"agree": 3, "disagree": 0}, "mean_difference": 0.01, "mean_absolute_difference_as_percent_of_the_mean_size": 13.4, "mean_absolute_difference_in_changes_between_members_as_percent_of_their_mean_size": 13.0}, "r²SCAN against HSE06": {"on_each_member's_sign": {"agree": 3, "disagree": 0}, "on_each_pair's_order": {"agree": 3, "disagree": 0}, "mean_difference": 0.02, "mean_absolute_difference_as_percent_of_the_mean_size": 6.8, "mean_absolute_difference_in_changes_between_members_as_percent_of_their_mean_size": 7.3}}}]}